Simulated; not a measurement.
{"formula": "CsCdNpTe3", "space_group": "Cmcm", "property": "magnetic ground state among collinear orders", "method": {"name": "r²SCAN+rVV10", "program": "dft", "known_error": "On compounds of Ce, Yb and the actinides in our tests, it told rightly whether a magnet has a net moment or is an antiferromagnet in 29 of 41, and gave moments to 30 of 43 that have no magnetic order."}, "notes": ["The moments are spins alone, and a site's is that within a sphere whose radius is about 0.4 of its atom's shortest bond.", "The values with spin–orbit coupling rest on a further run, with no atom moved and the spins started along c. All the others leave it out. A small change in an actinide's spin doesn't show that the coupling matters little.", "A partly filled 5f shell has several states in r²SCAN, and a calculation can end in one that is up to 0.1 eV per atom above the lowest, with another gap and another ranking of the magnetic orders.", "The moments on neptunium are the spins alone, without the orbital moment, which opposes the spin and is usually as large or larger. The real moments on neptunium, and their order, may be quite different, or they may vanish.", "With moments on an open 5f shell, the gap in r²SCAN+rVV10 was typically one to two thirds of HSE06's in our tests, both without spin–orbit coupling, which may narrow them.", "With spin–orbit coupling a gap in r²SCAN+rVV10 is usually too narrow, so it needn't be nearer the real one than the gap without."], "caution": "Some of these results are doubtful; see the notes after them.", "values": {"magnetic_order": "ferromagnetic", "kind_of_order_is_decided_in_this_method": false, "net_moment_μB_per_formula_unit": 4.0, "magnetisation_T": 0.2, "site_moments_μB": {"Np": 3.86}, "with_spin_orbit": {"sizes_of_spin_moments_μB": {"Np": 3.73}, "net_spin_moment_μB_per_formula_unit": 3.88}, "without_it_on_the_same_k_points": {"sizes_of_spin_moments_μB": {"Np": 3.86}, "net_spin_moment_μB_per_formula_unit": 4.0}, "list_of_orders": [{"order": "spins opposed in none of the Np–Np pairs at 4.60 Å, none at 6.00 Å and all at 8.63 Å", "energy_meV_per_magnetic_atom": -0.8}, {"order": "spins opposed in none of the Np–Np pairs at 4.60 Å, all at 6.00 Å and all at 8.63 Å", "energy_meV_per_magnetic_atom": 0.0}, {"order": "spins opposed in none of the Np–Np pairs at 4.60 Å, all at 6.00 Å and none at 8.63 Å", "energy_meV_per_magnetic_atom": 0.0}, {"order": "parallel spins", "energy_meV_per_magnetic_atom": 0}]}, "structure": {"cell": {"a": 4.597, "b": 16.638, "c": 11.987}, "sites": [["Cs", "4c", 0, 0.2526, 0.25], ["Cd", "4c", 0, 0.5403, 0.25], ["Np", "4a", 0, 0, 0], ["Te", "4c", 0, 0.9351, 0.25], ["Te", "8f", 0, 0.3728, 0.5503]], "relaxed_in": "r²SCAN+rVV10", "starting_structure": "a calculated one from the Open Quantum Materials Database"}, "ground_state": {"method": "r²SCAN+rVV10", "program": "dft", "energy_above_hull_meV_per_atom": 0}, "notes_on_the_results": {"notes": ["By their coarse meshes of k-points, the list's energies can be several meV off.", "The lowest orders that were compared lie within 1 meV per magnetic atom of each other, so in this method the crystal would order only below about 10 K, if at all, unless other pairs of spins couple more strongly.", "The magnetic order is undecided, since the lowest states are too close to rank with confidence. One of them has opposed spins and no net moment, and the values are for another. The pairs that Te bridges at over 140° are Np–Te–Np at 5.99 Å (140°).", "This is the lowest state found from nine collinear starts. The list's distances and energies, per Np, are from rougher runs with fewer k-points, on the structure relaxed from parallel spins. With the full k-points, and relaxed only where that promised a gain, the best other state lies 0.1 meV per Np higher. The gap depends on the order: in r²SCAN+rVV10 and on the same k-points, another state, with opposed spins and no net moment, has a gap that is 0.08 eV wider. In the rougher runs, an opposed order at +1.9 meV per Np has a gap in r²SCAN+rVV10 that is 0.46 eV wider than parallel spins'. The list leaves out further states, from +0.1 up."]}}